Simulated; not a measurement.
{"formula": "Ti1.5Nb0.5GaC", "space_group": "P6_3/mmc", "property": "random alloy", "of": {"alloy": "(Ti1-xNbx)2GaC", "x": 0.25}, "method": {"name": "r²SCAN on a special quasirandom cell of 64 atoms, at 0 K and without the entropy of mixing", "program": "The DFT code, and icet 4.0 for the arrangement", "known_error": "We have no test on such alloys, and in our tests on eight alloys of two metals, the mixing energy missed the measured or fitted one by 17 meV per atom on average, and by 48 in Cu–Au."}, "notes": ["Neither end member was found to have moments, and the cell was calculated without spin.", "The distances are means over each shared site's 3 nearest atoms.", "Our list of phases has no other structure of this formula, so none was compared."], "values": {"mixing_energy_meV_per_atom": -15.5, "interaction_parameter_eV_per_shared_site": -0.166, "formation_energy_eV_per_atom": -0.806, "density_g_per_cm3": 6.01, "volume_Å3_per_atom": 13.8, "volume_above_vegards_law_percent": -0.1, "mean_nearest_neighbour_distances_Å": {"Ti–C": 2.12, "Nb–C": 2.16}}, "structure": {"cell": {"a": 3.09, "c": 13.359}, "sites": [[{"Ti": 0.75, "Nb": 0.25}, "4f", "1/3", "2/3", 0.5869], ["Ga", "2c", "1/3", "2/3", 0.25], ["C", "2a", 0, 0, 0]], "relaxed_in": "r²SCAN", "starting_structure": "one between the relaxed Ti2GaC and Nb2GaC, both begun in the structure of Ti2GaC, which is a calculated one from the Materials Project"}, "ground_state": {"method": "r²SCAN", "program": "dft", "energy_above_hull_meV_per_atom": 0}, "notes_on_the_results": {"notes": ["Among measured and predicted phases the hull is of Ti2GaC (P6_3/mmc) and TiNbGaC (P-6m2), and lies 16 meV per atom below the end members in this structure, from which the mixing energy is taken.", "The mixing energy takes the end members on the cell's own k-points, and would be −15.7 meV per atom with them on their usual meshes. In our tests on small cells of metals, the k-points left errors of up to 4 meV per atom in the mixing energy.", "The structure is the supercell's average, in Ti2GaC's symmetry, and the atoms lie up to 0.10 Å from its sites. A learned potential took the relaxation's first steps, and DFT finished it.", "The formation energy is relative to bcc Nb, ω-Ti (lower in r²SCAN than its usual form), α-Ga and graphite."]}, "run_times": {"this_property": ["r²SCAN single point, 12 runs (8 atoms): from 4 s (363 k-points, light settings) to 37 s (960 k-points) on 4 vCPUs, summing to 2.5 min.", "r²SCAN single point (64 atoms, 120 k-points): 4.7 min on 16 vCPUs (AMD EPYC).", "r²SCAN relaxation, 2 runs (8 atoms, 432 k-points): 10 s (5 steps) and 17 s (6 steps) on 4 vCPUs.", "r²SCAN relaxation (64 atoms, 60 k-points, 4 steps): 3.6 min on 16 vCPUs (AMD EPYC).", "r²SCAN single point with band energies, 2 runs (8 atoms, bands at 164 k-points): 12 s (441 k-points) and 13 s (507 k-points) on 4 vCPUs.", "The learned potential PET-MAD, first guess at the structure, which DFT may not use (8 atoms): 10 s on 4 vCPUs (Intel Xeon).", "The learned potential PET-MAD, relaxations of the shaken end members, with the choice of their supercell (64 atoms): 21 s on 4 vCPUs (Intel Xeon).", "icet and the learned potential PET-MAD, search for a special quasirandom structure, and its relaxation to start DFT from (64 atoms): 61 s on 4 vCPUs (AMD EPYC).", "Together these used 2.5 vCPU-hours.", "Its runs, timed or not, include those on its pure end members."]}}